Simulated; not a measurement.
{"formula": "BaCeI4", "space_group": "C2/c", "property": "a calculation that gave no result", "of": {"calculation": "magnetocrystalline anisotropy", "settings": {"functional": "r2SCAN", "self-consistent": false}}, "method": {"name": "magnetocrystalline anisotropy, for the crystal as relaxed in r²SCAN+U (U = 1 eV on Ce)", "program": "dft"}, "notes": ["The remaining notes are on the crystal's structure and ground state.", "r²SCAN+U can choose the wrong magnetic order, or give one to a crystal that really has none."], "caution": "The crystal's structure or ground state is in some doubt; see the notes after the results.", "structure": {"cell": {"a": 10.498, "b": 15.265, "c": 7.547, "beta": 122.84}, "sites": [["Ba", "4e", 0, 0.1353, 0.25], ["Ce", "4e", 0, 0.5002, 0.25], ["I", "8f", 0.1164, 0.3256, 0.5849], ["I", "8f", 0.2022, 0.0622, 0.7758]], "relaxed_in": "r²SCAN+U (U = 1 eV on Ce)", "starting_structure": "a measured one from the Crystallography Open Database"}, "ground_state": {"method": "r²SCAN+U", "program": "dft", "energy_above_hull_meV_per_atom": 0, "magnetic_order": "antiferromagnetic", "kind_of_order_is_decided_in_this_method": false}, "notes_on_the_results": {"notes": ["The anisotropy is not settled, since the spins' response to spin–orbit coupling could not be solved.", "The remaining notes are on the crystal's structure and ground state.", "Its volume ends 6% larger than in the measured structure from which it began, which is beyond the usual error.", "The magnetic order is undecided, since the lowest states are too close to rank with confidence.", "An order of the f orbitals shifts atoms by up to 0.01 Å, which is averaged out in the structure that is given.", "The crystal comes out as a metal with its U, which suits insulators: a U favours moments, and an order of charges or orbitals that would open a gap can be missed."]}, "run_times": {"this_calculation": ["r²SCAN single point with force-theorem magnetic anisotropy, stopped by an error (24 atoms, 48 k-points, spin-polarised): 36 min on 16 vCPUs (AMD EPYC)."]}}